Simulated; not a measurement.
{"title": "an adsorbed RuF₂ taking F from the terrace, and leaving as RuF₃, on Ru(0001) with 4 F on the cell's terrace", "sort": "a metal adatom's uptake of a ligand, and its desorption", "process": "chemical etching, by neutral molecules or atoms in a vacuum, with no ions, light or solvent", "equation": "*RuF₂ + *F → RuF₃(g)", "notation": "A star marks an atom or group that is bound to the metal, and (g) one molecule in the gas. The adatom is written with every ligand that touches it, whether or not that also touches the terrace.", "surface": "Ru(0001), with one Ru adatom as *RuF₂, and 4 further F on the terrace in each cell (4.0 per nm²). A learned potential relaxed 240 arrangements, and DFT 3 of the lowest that have just those ligands on the adatom, a further F near it and a whole terrace. The lowest that kept those ligands and the terrace in DFT is used, and another form may be lower.", "series": [{"series": "A metal's adatom takes a ligand from the terrace and desorbs (the element that it takes: F; the atoms of that element that it already has: 2; its other ligands, which are O atoms: 0; the atoms of that element on the cell's terrace: 4)", "what_changes": "the metal and its face", "here": "Ru on Ru(0001)"}, {"series": "A metal's adatom takes a ligand from the terrace and desorbs (the metal and its face: Ru on Ru(0001); the atoms of that element that it already has: 2; its other ligands, which are O atoms: 0; the atoms of that element on the cell's terrace: 4)", "what_changes": "the element that it takes", "here": "F"}, {"series": "A metal's adatom takes a ligand from the terrace and desorbs (the metal and its face: Ru on Ru(0001); the element that it takes: F; its other ligands, which are O atoms: 0; the atoms of that element on the cell's terrace: 4)", "what_changes": "the atoms of that element that it already has", "here": 2}, {"series": "A metal's adatom takes a ligand from the terrace and desorbs (the metal and its face: Ru on Ru(0001); the element that it takes: F; the atoms of that element that it already has: 2; the atoms of that element on the cell's terrace: 4)", "what_changes": "its other ligands, which are O atoms", "here": 0}, {"series": "A metal's adatom takes a ligand from the terrace and desorbs (the metal and its face: Ru on Ru(0001); the element that it takes: F; the atoms of that element that it already has: 2; its other ligands, which are O atoms: 0)", "what_changes": "the atoms of that element on the cell's terrace", "here": 4}], "method": {"slab": "The slab was cut from the bulk crystal, with 4 atomic layers. The lowest 2 are held at the bulk's places. For this record DFT relaxed all but the 32 held atoms of the slab's 71 (Ru₆₅F₆), in a periodic cell of 10.79 by 10.79 Å at 120° (1.01 nm²) that is 22.5 Å high.", "dft": "Plane-wave PAW DFT, with a cutoff of 570 eV (around which the plane waves fade out), a 3×3 mesh of k-points shifted from Γ by 0.5 and 0.5 of a step, Gaussian smearing of 0.2 eV and a dipole correction. Each gas is one molecule in a box, at the same cutoff. Structures were converged on r²SCAN+rVV10's own forces, to 0.03 eV/Å unless a doubt says otherwise, by our optimiser, in which a learned potential only chooses the next point. Each energy is then a single point with a search for lower electronic states, magnetic ones included. The values in rev-vdW-DF2 and RPBE are such single points on r²SCAN+rVV10's structures, and not those methods' own minima or saddles. RPBE has no dispersion term, so can put a state that dispersion binds, as it does a large adsorbed molecule, far too high.", "search": "Paths were searched with the potential PET-MAD (PET-MAD-S 1.6, learned from r²SCAN without spin), with D3(BJ) added. From 4 choices of reacting atoms it relaxed 286 poses with the bonds half made, tried to climb from 8 of them to saddles, and drove the bonds from 30 other starts, and found 28 paths, repeats included. The choices were of these sorts: with F pulled along the terrace; with F pulled off the terrace. 6 of the lowest paths were then tried in DFT. The record gives the lowest, preferring those without side reactions. Each saddle has a negative curvature in DFT, and was followed down on both sides. A lower path, or another reaction altogether, may exist. Beside those counts, a second search from 27 new starts, with another learned potential, offered DFT one further path. A further search with the first potential set a terrace's F down all around the group, and pulled it in from 7 places where it came to rest. That gave no path, or none that looked clearly better, for DFT to follow. Lastly, a learned potential tried 259 hops, turns and uptakes, in search of a lower route, with any minima that the terrace's symmetry or an exchange of like atoms relates taken as one. That gave none that DFT confirmed as clearly lower.", "zero_point_terms": "They are harmonic, from the vibrations of 8 atoms at and around the reacting bonds, with all the others held.", "warnings": "The optimiser's points go through the program's interface for dynamics, which can warn of a trajectory's energy whenever the search jumps to an unrelated structure. A real change of electronic state at a given structure shows against its single point, and is then listed as a doubt."}, "known_errors": ["This sort of step hasn't been checked against measurements. In a related check of 14 measured bonds of H, O, Cl and I atoms to metals, r²SCAN+rVV10 overbound by a mean 12% (28% in the four with a halogen), where RPBE erred by 5%.", "In 25 such steps whose site and path were searched again, from other seeds and harder, the barrier moved by a mean 0.09 eV (16%). It fell by 0.1 to 0.2 eV in four, and rose by 0.1 to 0.5 eV in six. ", "Energies are electronic ones, extrapolated to no smearing, with no zero-point, thermal or entropy terms and no spin–orbit coupling. They hold for this slab and coverage, and the slab's size wasn't varied for this case.", "The adatom stands for one that a step edge, an ion or earlier etching has supplied, and the cost of making it isn't included. Real metals often etch through a thicker reacted layer, or as dimers and trimers, which weren't calculated."], "doubts": ["The leaving molecule has an open shell, for which semilocal DFT without spin–orbit coupling is less sure. That bears only on the energies to the gas.", "Some of these results are doubtful; see the notes after them."], "reacting_bonds": {"mechanism_searched": "The adatom binds one more F, which may also stay bound to the terrace. The path ends at the adsorbed RuF₃, if that has a minimum, and the desorption is then given only as an energy.", "bonds_to_form": ["Ru65–F68"], "bonds_free_to_break_or_stay": ["Ru63–F68"]}, "outcome": "Three saddles were found on the path. The step's largest rise is from the surface before the step to the products apart. At the path's end the new ligand is clear of the terrace.", "values": [{"quantity": "barrier"}, {"quantity": "reverse barrier"}, {"quantity": "largest rise", "definition": "Each method's own largest rise from one state to a later one, between the reactants and the products, among the states that it calculated. In r²SCAN+rVV10 it's from the surface before the step to the products apart.", "eV": {"r²SCAN+rVV10": 4.46, "rev-vdW-DF2": 4.39, "RPBE": 2.97}, "agreement": "The slab's 2 methods with dispersion span 0.07 eV, or 2% of r²SCAN+rVV10's value."}, {"quantity": "reaction energy", "definition": "The energy of the products apart less that of the surface before the step. It's negative where the step releases energy. The surface after is the lowest of 3 relaxed forms.", "eV": {"r²SCAN+rVV10": 4.46, "rev-vdW-DF2": 4.25, "RPBE": 2.79}, "agreement": "The slab's 2 methods with dispersion agree on the sign, and span 0.21 eV, or 5% of r²SCAN+rVV10's value. RPBE, without dispersion, has the same sign as r²SCAN+rVV10."}, {"quantity": "reaction energy before anything leaves", "definition": "The energy of the path's end less that of the surface before the step. The path's end may not be the adsorbed product's lowest form.", "eV": {"r²SCAN+rVV10": 0.11, "rev-vdW-DF2": -0.13, "RPBE": -0.18}, "agreement": "The slab's 2 methods with dispersion disagree on the sign, and span 0.24 eV, or 218% of r²SCAN+rVV10's value. RPBE, without dispersion, has the opposite sign to r²SCAN+rVV10.", "zero_point_term_to_add_eV": {"r²SCAN+rVV10": 0.03}}, {"quantity": "desorption energy of what leaves", "definition": "The energy of the products apart less that of the path's end. It includes the surface's relaxation afterwards, and no barrier to it was searched for. The path's end may not be the adsorbed product's lowest form.", "eV": {"r²SCAN+rVV10": 4.35, "rev-vdW-DF2": 4.39, "RPBE": 2.97}, "agreement": "The slab's 2 methods with dispersion agree on the sign, and span 0.04 eV, or 1% of r²SCAN+rVV10's value. RPBE, without dispersion, has the same sign as r²SCAN+rVV10."}, {"quantity": "reaction energy to the lowest adsorbed product found", "definition": "The energy of the lowest adsorbed product of a separate search, to which no path was calculated, less that of the surface before the step. In it the adatom is on 3 terrace atoms, and has F at 1.85 Å (clear of the terrace), F at 2.00 Å (on 1 terrace atom) and F at 2.08 Å (on 1 terrace atom).", "eV": {"r²SCAN+rVV10": 0.02, "rev-vdW-DF2": -0.2, "RPBE": -0.24}, "agreement": "The slab's 2 methods with dispersion lie on both sides of zero, and span 0.22 eV."}, {"quantity": "desorption energy from the lowest adsorbed product found", "definition": "The energy of the products apart less that of this adsorbed product. No barrier to it was searched for.", "eV": {"r²SCAN+rVV10": 4.44, "rev-vdW-DF2": 4.46, "RPBE": 3.03}, "agreement": "The slab's 2 methods with dispersion agree on the sign, and span 0.02 eV, or 0% of r²SCAN+rVV10's value. RPBE, without dispersion, has the same sign as r²SCAN+rVV10."}], "notes": ["In the surface after the step the other adsorbed F atoms are in the lowest arrangement that was relaxed for this record, so the energies to the gas include their rearranging."], "states": {"about": "All of these are r²SCAN+rVV10's, unless a key names another method. An atom's number is its place in the cell, and a bonded neighbour is any atom within about 1.3 times the sum of the covalent radii, which at a saddle can be a mere contact. Energies count from the surface before the step, with any arriving gas far away. An imaginary wavenumber is from DFT's curvature along a direction that the optimiser's model gave, so its size is a lower limit. Atoms' moments are Hirshfeld's. Where a molecule has no bound empty level, its LUMO is a state of its box. A d band's centre is taken from 10 eV below the Fermi level to 5 eV above. The dipole is the whole cell's, and is positive where its positive end is on top.", "in_order": [{"state": "the surface before the step", "is": "a minimum", "energy_eV": 0.0, "lengths_Å": {"Ru65–F68": 3.99, "Ru63–F68": 2.16}, "bonded_neighbours_Å": {"Ru63": "F68 2.16, 9 Ru at 2.56 to 2.81", "Ru65": "F66 1.97, F67 1.97, Ru59 2.44, Ru55 2.44, Ru60 3.06, Ru54 3.09", "F68": "Ru63 2.16, Ru64 2.17"}, "bader_charges_e": {"Ru63": 0.19, "Ru65": 0.78, "F68": -0.66}, "moments_muB": {"cell": 2.63, "Ru63": -0.01, "Ru65": 1.8, "F68": 0.0}, "work_function_eV": 5.56, "d_band_centres_from_the_fermi_level_eV": {"Ru63": -1.73, "Ru65": -1.64}, "cell's_moment_by_method_muB": {"r²SCAN+rVV10": 2.6, "rev-vdW-DF2": 1.4, "RPBE": 1.6}, "dipole_e_Å": -0.25}, {"state": "the path's start", "is": "a minimum", "energy_eV": 0.0, "lengths_Å": {"Ru65–F68": 4.01, "Ru63–F68": 2.16}}, {"state": "saddle 1", "is": "a saddle", "energy_eV": 0.16, "lengths_Å": {"Ru65–F68": 3.94, "Ru63–F68": 1.95}, "angles_deg": {"Ru63–F68–Ru65": 93}, "imaginary_wavenumber_per_cm": 65, "bonded_neighbours_Å": {"Ru63": "F68 1.95, 9 Ru at 2.56 to 2.79", "Ru65": "F66 1.97, F67 1.97, Ru55 2.44, Ru59 2.45, Ru60 3.06, Ru54 3.10", "F68": "Ru63 1.95"}, "bader_charges_e": {"Ru63": 0.32, "Ru65": 0.79, "F68": -0.63}, "moments_muB": {"cell": 2.63, "Ru63": -0.01, "Ru65": 1.83, "F68": 0.0}, "work_function_eV": 5.64, "dipole_e_Å": -0.3, "other_bonds_since_the_reactants": "Ru64–F68 parted"}, {"state": "intermediate 1", "is": "a minimum", "energy_eV": 0.15, "lengths_Å": {"Ru65–F68": 4.01, "Ru63–F68": 1.93}, "other_bonds_since_the_reactants": "Ru64–F68 parted"}, {"state": "saddle 2", "is": "a saddle", "energy_eV": 0.24, "lengths_Å": {"Ru65–F68": 3.28, "Ru63–F68": 2.0}, "angles_deg": {"Ru63–F68–Ru65": 116}, "imaginary_wavenumber_per_cm": 99, "bonded_neighbours_Å": {"Ru63": "F68 2.00, 9 Ru at 2.55 to 2.80", "Ru65": "F66 1.97, F67 1.98, Ru55 2.40, Ru59 2.48, Ru60 3.03, Ru54 3.11", "F68": "Ru63 2.00"}, "bader_charges_e": {"Ru63": 0.27, "Ru65": 0.8, "F68": -0.65}, "moments_muB": {"cell": 2.61, "Ru63": -0.04, "Ru65": 1.8, "F68": 0.0}, "work_function_eV": 5.6, "dipole_e_Å": -0.27, "other_bonds_since_the_reactants": "Ru64–F68 parted"}, {"state": "intermediate 2", "is": "a minimum", "energy_eV": 0.22, "lengths_Å": {"Ru65–F68": 3.05, "Ru63–F68": 2.1}, "other_bonds_since_the_reactants": "Ru59–F68 formed, and Ru64–F68 parted"}, {"state": "saddle 3", "is": "a saddle", "energy_eV": 0.78, "lengths_Å": {"Ru65–F68": 1.97, "Ru63–F68": 3.5}, "angles_deg": {"Ru63–F68–Ru65": 108}, "imaginary_wavenumber_per_cm": 86, "bonded_neighbours_Å": {"Ru63": "9 Ru at 2.55 to 2.77", "Ru65": "F68 1.97, F66 1.98, F67 1.98, Ru55 2.50, Ru59 2.52, Ru54 3.11, Ru60 3.12", "F68": "Ru65 1.97"}, "bader_charges_e": {"Ru63": 0.02, "Ru65": 1.16, "F68": -0.64}, "moments_muB": {"cell": 2.81, "Ru63": -0.04, "Ru65": 2.13, "F68": 0.17}, "work_function_eV": 5.91, "dipole_e_Å": -0.44, "other_bonds_since_the_reactants": "Ru64–F68 parted"}, {"state": "the path's end", "is": "a minimum", "energy_eV": 0.11, "lengths_Å": {"Ru65–F68": 1.85, "Ru63–F68": 5.54}, "bonded_neighbours_Å": {"Ru63": "9 Ru at 2.54 to 2.76", "Ru65": "F68 1.85, F66 2.00, F67 2.08, Ru55 2.36, Ru59 2.40, Ru60 2.77", "F68": "Ru65 1.85"}, "bader_charges_e": {"Ru63": -0.01, "Ru65": 0.99, "F68": -0.55}, "work_function_eV": 6.43, "dipole_e_Å": -0.74, "other_bonds_since_the_reactants": "Ru64–F68 parted"}, {"state": "the surface after the step", "is": "a minimum", "bonded_neighbours_Å": {"Ru63": "9 Ru at 2.55 to 2.72"}, "bader_charges_e": {"Ru63": -0.03}, "work_function_eV": 5.48, "dipole_e_Å": -0.19}, {"state": "the leaving gas", "is": "a molecule of RuF₃", "lengths_Å": {"Ru65–F68": 1.83}, "bonded_neighbours_Å": {"Ru65": "F68 1.83, F67 1.85, F66 1.85", "F68": "Ru65 1.83"}, "bader_charges_e": {"Ru65": 1.68, "F68": -0.51}, "moments_muB": {"molecule": 3.0, "Ru65": 2.41, "F66": 0.2, "F67": 0.2, "F68": 0.18}, "homo_lumo_gap_eV": {"r²SCAN+rVV10": 1.47}}]}, "structures": {"about": "Positions in Å of the reacting groups and the atoms that hold them, with the vacuum along +z. The minima and saddles are r²SCAN+rVV10's. The slab is periodic in its plane, so two bonded atoms may be printed a cell apart.", "the path's start": "Ru54 2.68 3.11 12.32; Ru55 1.30 5.41 12.32; Ru59 4.08 5.43 12.31; Ru60 2.70 7.80 12.35; Ru63 6.69 5.49 12.30; Ru64 5.41 7.76 12.30; Ru65 2.69 5.46 14.33; F66 2.68 7.43 14.50; F67 2.70 3.50 14.48; F68 6.44 6.83 13.97", "saddle 1": "Ru54 2.68 3.11 12.32; Ru55 1.30 5.41 12.32; Ru59 4.07 5.44 12.31; Ru60 2.70 7.80 12.35; Ru63 6.70 5.47 12.30; Ru64 5.37 7.78 12.29; Ru65 2.69 5.47 14.33; F66 2.67 7.43 14.50; F67 2.71 3.50 14.47; F68 6.60 5.95 14.19", "saddle 2": "Ru54 2.68 3.11 12.32; Ru55 1.27 5.41 12.33; Ru59 4.11 5.46 12.34; Ru60 2.70 7.80 12.35; Ru63 6.67 5.44 12.29; Ru64 5.37 7.80 12.29; Ru65 2.60 5.49 14.32; F66 2.60 7.46 14.50; F67 2.67 3.52 14.46; F68 5.88 5.30 14.12", "saddle 3": "Ru54 2.68 3.12 12.32; Ru55 1.33 5.42 12.31; Ru59 4.07 5.45 12.29; Ru60 2.70 7.78 12.35; Ru63 6.70 5.45 12.29; Ru64 5.39 7.78 12.30; Ru65 2.70 5.44 14.40; F66 2.60 7.41 14.48; F67 2.67 3.46 14.45; F68 4.56 5.47 15.06", "the path's end": "Ru54 2.68 3.13 12.30; Ru55 1.25 5.39 12.34; Ru59 4.16 5.41 12.35; Ru60 2.70 7.83 12.37; Ru63 6.70 5.46 12.30; Ru64 5.40 7.78 12.30; Ru65 2.67 5.75 14.20; F66 2.63 7.72 14.45; F67 2.70 3.67 14.30; F68 2.62 5.56 16.04"}, "notes_on_the_results": {"doubts": ["The relaxation of the leaving gas ran out of steps, with a largest force of 0.17 eV/Å."]}, "run_times": ["search for an adatom's site with the learned potential PET-MAD and D3(BJ), 2 runs (71 atoms): 483 to 710 s each on 16 vCPUs (AMD EPYC, Intel Xeon).", "r²SCAN+rVV10 relaxation, with the learned potential PET-MAD choosing the steps, 12 runs (67 to 71 atoms): 230 to 2,913 s each on 16 vCPUs (AMD EPYC, AMD EPYC 9755, Intel Xeon).", "r²SCAN+rVV10 single point, with a search for lower electronic states, 18 runs (67 to 71 atoms): 944 to 2,288 s each on 16 vCPUs (AMD EPYC, AMD EPYC 9755, Intel Xeon).", "r²SCAN+rVV10 relaxations of a molecule in the DFT code, from several shapes and spins (4 atoms): 2,422 s on 8 vCPUs (AMD EPYC).", "starts for a second search with the learned potential PET-MAD and D3(BJ), 3 runs (71 atoms): 260 to 349 s each on 8 vCPUs (AMD EPYC, Intel Xeon).", "searches for saddles and their ends with a learned potential, and not DFT, 8 runs (71 atoms): 15 to 111 s each on one shared H100.", "single points on a second search's paths with the learned potential PET-MAD and D3(BJ), 3 runs (71 atoms): 63 to 75 s each on 4 vCPUs (AMD EPYC, Intel Xeon).", "search for the step's paths with the learned potential PET-MAD and D3(BJ), 3 runs (71 atoms): 1,325 to 2,021 s each on 16 vCPUs (AMD EPYC, Intel Xeon).", "r²SCAN+rVV10 search for saddles and their ends in the DFT code, with the learned potential PET-MAD choosing the steps, 2 runs (71 atoms): 54,165 to 57,589 s each on 16 vCPUs (Intel Xeon, Intel Xeon 6975P-C).", "search for the lowest product with the learned potential PET-MAD and D3(BJ) (71 atoms): 130 s on 16 vCPUs (AMD EPYC).", "relaxations with the learned potential PET-MAD and D3(BJ) (67 atoms): 352 s on 8 vCPUs (AMD EPYC).", "r²SCAN+rVV10 relaxation of a molecule in the DFT code, with the learned potential PET-MAD choosing the steps, 4 runs (4 atoms): 308 to 928 s each on 8 vCPUs (AMD EPYC 9755, Intel Xeon).", "r²SCAN+rVV10 single point of a molecule in the DFT code, with a search for lower electronic states, 3 runs (4 atoms): 131 to 339 s each on 8 vCPUs (AMD EPYC 9755, Intel Xeon).", "rev-vdW-DF2 single point of a molecule in the DFT code, with a search for lower electronic states (4 atoms): 46 s on 8 vCPUs (AMD EPYC 9755).", "RPBE single point of a molecule in the DFT code, with a search for lower electronic states (4 atoms): 121 s on 8 vCPUs (Intel Xeon).", "rev-vdW-DF2 single point, with a search for lower electronic states, 3 runs (67 to 71 atoms): 386 to 541 s each on 16 vCPUs (AMD EPYC 9755, Intel Xeon).", "RPBE single point, with a search for lower electronic states, 3 runs (67 to 71 atoms): 309 to 536 s each on 16 vCPUs (AMD EPYC, AMD EPYC 9755, Intel Xeon 6975P-C).", "r²SCAN+rVV10 force constants by finite differences in the DFT code, 8 runs (67 to 71 atoms): 1,466 to 8,258 s each on 16 vCPUs (AMD EPYC 9755, Intel Xeon).", "rev-vdW-DF2 single points on 5 structures in the DFT code, with a search for lower electronic states (71 atoms): 3,081 s on 16 vCPUs (AMD EPYC 9755).", "RPBE single points on 5 structures in the DFT code, with a search for lower electronic states (71 atoms): 2,726 s on 16 vCPUs (AMD EPYC 9755).", "search for paths from an adatom's other sides with the learned potential PET-MAD and D3(BJ) (71 atoms): 1,254 s on 16 vCPUs (AMD EPYC 9755).", "relaxations with a learned potential, and not DFT (71 atoms): 1 s on one shared H100.", "r²SCAN+rVV10 rough relaxation of a proposed saddle across its mode in the DFT code, with the learned potential PET-MAD choosing the steps, 5 runs (71 atoms): 1,257 to 2,196 s each on 16 vCPUs (AMD EPYC 9755).", "r²SCAN+rVV10 rough relaxation of a proposed minimum in the DFT code, with the learned potential PET-MAD choosing the steps, 3 runs (71 atoms): 1,616 to 1,902 s each on 16 vCPUs (AMD EPYC 9755)."]}